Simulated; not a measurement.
{"formula": "MgBeS2", "space_group": "I-42d", "property": "point defect", "of": {"defect": "interstitial Mg"}, "method": {"name": "HSE06 supercell at one k-point, with the atoms held where r²SCAN left them after a search in PBEsol, and corrected for its size", "program": "VASP 6.6.1, with our DFT code for the band gap and the permittivities, and pydefect 0.10.1 for the correction", "known_error": "This sort of defect wasn't checked systematically, but donors' levels deeper than 0.1 eV were 0.3 eV from measured ones on average, and anion vacancies' 0.5 eV."}, "notes": ["Charges from +2 to 0 were calculated, in a supercell of 48 atoms whose images lie 9.9 Å apart. There, at one mean-value k-point, away from Γ, VASP relaxed seven defect structures with PBEsol, and then, with r²SCAN, the best at each charge that the defect held. A relaxation stops, often at its first step in the second functional, once it is predicted to gain under 4 meV more in the first or 8 meV in the second, and that gain is counted. One that runs out of steps may have up to 50 meV left. The size correction (after Kumagai and Oba) uses a static permittivity of 7.1 to 7.4 by axis.", "Only its likeliest places were calculated, so a lower one may have been missed. Only the nearest neighbours are listed, so longer bonds may be left out.", "The remaining notes are on the crystal's structure and ground state.", "The gap in r²SCAN is typically 20 to 30% too narrow, by our tests."], "caution": "Some of these results are doubtful; see the notes after them.", "values": {"host_band_gap_eV": 4.18, "stable_charges": [2, 1, 0], "further_charges_may_be_stable": true, "transition_levels": [{"charges": "+2/+1", "above_valence_band_eV": 3.73, "below_conduction_band_eV": 0.45}, {"charges": "+1/0", "above_valence_band_eV": null, "below_conduction_band_eV": null}]}, "structure": {"cell": {"a": 5.361, "c": 10.105}, "sites": [["Mg", "4a", 0, 0, 0], ["Be", "4b", 0, 0, 0.5], ["S", "8d", 0.2986, 0.25, 0.125]], "relaxed_in": "r²SCAN", "starting_structure": "a calculated one from the Alexandria database"}, "ground_state": {"method": "r²SCAN", "program": "our DFT code", "energy_above_hull_meV_per_atom": 63, "magnetic_order": "none"}, "notes_on_the_results": {"notes": ["VASP then ran HSE06 on four of the defect's structures and on the perfect cell, with the atoms held. Those are the states that were stable in r²SCAN or might become so, and the hybrid hasn't tested any other charge. The valence-band top is the perfect cell's highest level, moved by r²SCAN's step from its k-point to the true top, and the gap of 4.2 eV is HSE06's by our DFT code.", "As the Fermi level rises through the gap, the defect's charge goes from +2 to +1, then 0. (+2/+1) lies 3.73 eV above the valence-band top and 0.45 eV below the conduction-band bottom. (+1/0) isn't settled: at a charge of 0, a further electron may well be held like the one before it, but this method can't show by how much. It isn't known whether the defect can turn negative.", "Counting from the valence-band top, the study from r²SCAN's energies, in the same gap, has (+2/+1) at 3.44 eV; (+1/0) not settled. That study's energy at a charge of +1 isn't plain r²SCAN's, whose self-interaction tends to spread a carrier. The trapped electron's energy is taken from its orbital, as calculated in the same structure without that carrier. Not all of that study's levels are settled.", "At a charge of +2, it has 2 Be at 2.52 Å, 6 S at 2.53 to 2.64 Å and 2 Mg at 2.68 Å. At a charge of +1, with one unpaired electron and 38% of the atoms' spin on one Mg, it has 5 S at 2.37 to 2.63 Å, 2 Be at 2.44 Å and 2 Mg at 2.63 Å.", "With self-interaction taken out, the study in r²SCAN traps an electron 0.74 eV from the conduction-band bottom, at a charge of +1. Methods can differ by half an eV or more on such a carrier, even on one structure.", "These further numbers aren't settled. By HSE06's own states, at +2, +1 and 0, (+1/0) lies 0.00 eV inside the conduction band.", "HSE06 often makes so wide a gap too narrow, by a few tenths of an eV or, in the widest, by over 2 eV, so levels may lie further from one edge or both than is given, and one just inside the true gap may be missed."]}, "run_times": {"this_property": ["Our DFT code, r²SCAN single point (8 atoms, 75 k-points): 3 s on 4 vCPUs (Intel Xeon 6975P-C).", "Our DFT code, HSE06 single point (8 atoms, 32 k-points): 5 s on 16 vCPUs (AMD EPYC).", "Our DFT code, r²SCAN single point with band energies (8 atoms, 147 k-points, bands at 4 k-points): 3 s on 4 vCPUs (Intel Xeon 6975P-C).", "Our DFT code, r²SCAN DFPT Γ-point phonons, permittivity and Born charges with their ground state (8 atoms, 75 k-points, further k-points of its own for the field's response): 24 s on 4 vCPUs (AMD EPYC).", "pydefect, finite-size charge corrections, 12 runs: 2 to 4 s each on 4 vCPUs, summing to 28 s.", "Its runs, timed or not, include those on the perfect crystal, and the semilocal search for the defect's structures."]}}